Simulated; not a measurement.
{"material": "amorphous Ti₁O₁.₇₁N₀.₁₉ on 4H-SiC", "family": "amorphous insulators on GaN and silicon carbide", "design": {"channel": "4H-SiC", "host": "Ti", "guest": null, "share": 0.3, "nitrogen": 0.1}, "what": "one cell of amorphous Ti₁O₁.₇₁N₀.₁₉", "formula": "Ti36N6O63", "method": "Quenched from the melt with the learned potential PET-MAD, which also gave the vibrations, and relaxed with its cell in r²SCAN (our DFT code). The gap with vibrations is from one snapshot, so its difference from the gap at rest is noisy. A gap is at Γ. It passes over one filled level for every 20 anions, and up to as many empty ones that are spread over fewer than ten atoms. The number of empty levels that are passed over is 1 in r²SCAN, 1 in HSE06, and in dielectric-dependent PBE0 1 at rest and 0 in the snapshot. So those four gaps may not all end on the same level. With no empty level passed over in each, and the same filled ones, the gaps would be 2.82, 3.89, 4.05 and 3.90 eV. Our DFT code is version 0.2.0, and VASP is version 6.6.1, in our patched build r10. PET-MAD gives forces in two ways, as the gradient of its energy and by a quicker direct prediction, which needn't agree with it. This cell was quenched with the gradient, and the glasses in the method's own check against measurements with the direct forces. The optical permittivity is from r²SCAN in VASP.", "check_against_measurements": {"summary": "Barriers for holes were compared with 18 photoemission values from three groups, mostly of simple oxides on GaN. A change of insulator within one group's values was 0.63 eV off, against 1.03 eV for predicting no change, but among the metal oxides alone it was hardly better than predicting no change. Barriers for electrons failed the same check (1.6 eV off, no better than no change), and oxynitrides, the interface's own dipole and the other properties are unchecked.", "properties": {"barrier for holes": {"bar": "missed, with an error in a change of 0.63 eV, where 0.5 was allowed and predicting no change gives 1.03", "least_change_taken_as_resolved": "0.65 eV"}}, "failed": {"barrier for electrons": "an error in a change of 1.63 eV, against a bar of 0.50 and 1.60 for predicting no change"}}, "known_limit": "Against 12 measured cases on GaN and SiC, ten of this method's conduction edges were within about 0.8 eV, as often high as low. MgO's was about 3 eV too low, and that of an oxide of Al and Ti 1.5 eV too high. So a change in the barrier for electrons between insulators was no better than predicting none.", "caveats": ["By our own rule, a cell is partly crystallised if its cations' strongest Bragg peak is over half a perfect crystal's. Glassy ones have 0.15 to 0.4 of it, and some lie between.", "The hybrid's gaps of these glasses can miss those of real films by about 2 eV either way. Silica's is 9.9 eV against a measured 8.9 (Afanas'ev and Stesmans, 2000), and MgO's barriers on GaN are 2.3 eV for holes and 0.1 for electrons, against a measured 1.2 and 2.8 (Supardan and colleagues, 2019)."], "quench_ps": 13.8, "partly_crystallised": false, "density_g_cm3": 3.536, "optical_permittivity_zz": 5.485, "gap_ev": {"r2scan": 2.932, "hse06": 3.969, "dielectric_dependent_pbe0": 4.135, "dielectric_dependent_pbe0_with_vibrations": 3.897}, "cations": {"Ti": {"anions_around": 5.306, "median_bond_angstrom": 1.913}}, "largest_force_left_ev_angstrom": 0.036, "structure_from_learned_potential": {"lattice_angstrom": [[11.0, 0.0, 0.0], [0.0, 11.0, 0.0], [0.0, 0.0, 11.0]], "sites_fractional": [["O", 0.6134, 0.562, 0.2547], ["Ti", 0.0333, 0.6884, 0.8447], ["Ti", 0.6307, 0.51, 0.7333], ["O", 0.2485, 0.6809, 0.1124], ["Ti", 0.3659, 0.6376, 0.8472], ["O", 0.4853, 0.9448, 0.4542], ["N", 0.424, 0.4439, 0.1871], ["Ti", 0.8341, 0.1134, 0.4982], ["O", 0.2025, 0.8712, 0.5886], ["O", 0.7636, 0.2223, 0.9144], ["Ti", 0.2419, 0.1272, 0.9684], ["O", 0.2162, 0.1529, 0.2648], ["O", 0.6074, 0.8364, 0.1401], ["Ti", 0.084, 0.4241, 0.6704], ["O", 0.9247, 0.3798, 0.9052], ["O", 0.8355, 0.964, 0.124], ["O", 0.4104, 0.7457, 0.2762], ["O", 0.551, 0.3334, 0.0222], ["O", 0.0101, 0.0078, 0.3123], ["Ti", 0.9607, 0.9638, 0.0156], ["O", 0.6794, 0.7721, 0.3728], ["O", 0.3951, 0.9526, 0.6808], ["Ti", 0.5122, 0.4453, 0.3311], ["O", 0.9754, 0.0462, 0.5655], ["O", 0.2741, 0.6602, 0.4584], ["O", 0.9846, 0.5437, 0.06], ["O", 0.9637, 0.8044, 0.7296], ["Ti", 0.617, 0.2279, 0.6407], ["O", 0.6816, 0.4793, 0.8846], ["O", 0.4649, 0.2512, 0.5814], ["O", 0.4825, 0.5965, 0.0004], ["Ti", 0.0137, 0.6856, 0.1557], ["Ti", 0.6057, 0.2024, 0.9401], ["Ti", 0.3354, 0.3108, 0.5056], ["O", 0.2364, 0.3529, 0.6339], ["O", 0.2073, 0.7462, 0.8812], ["O", 0.1131, 0.0164, 0.0708], ["O", 0.7235, 0.6323, 0.6771], ["Ti", 0.6738, 0.0152, 0.1438], ["O", 0.8692, 0.6443, 0.869], ["Ti", 0.3039, 0.524, 0.0817], ["O", 0.2878, 0.1802, 0.8149], ["O", 0.5196, 0.7188, 0.5428], ["O", 0.7959, 0.1736, 0.6714], ["N", 0.8726, 0.7341, 0.2297], ["O", 0.4373, 0.264, 0.3432], ["Ti", 0.5797, 0.7559, 0.9868], ["Ti", 0.8894, 0.1975, 0.8121], ["O", 0.4276, 0.4703, 0.4801], ["Ti", 0.3934, 0.6255, 0.5688], ["Ti", 0.0821, 0.4618, 0.3624], ["Ti", 0.277, 0.8808, 0.7614], ["O", 0.2628, 0.1329, 0.5399], ["O", 0.3174, 0.9345, 0.1436], ["Ti", 0.9076, 0.8812, 0.3381], ["Ti", 0.7031, 0.7049, 0.2211], ["O", 0.0403, 0.4748, 0.5203], ["Ti", 0.5889, 0.4835, 0.081], ["O", 0.1405, 0.0094, 0.7363], ["O", 0.6968, 0.6395, 0.0544], ["Ti", 0.5921, 0.1857, 0.3365], ["Ti", 0.0363, 0.9016, 0.6052], ["O", 0.7851, 0.9741, 0.4053], ["N", 0.0224, 0.802, 0.0055], ["O", 0.6651, 0.3839, 0.6366], ["Ti", 0.422, 0.909, 0.272], ["Ti", 0.3274, 0.9758, 0.5239], ["O", 0.7129, 0.1691, 0.2079], ["N", 0.084, 0.5531, 0.7684], ["Ti", 0.1818, 0.1655, 0.6957], ["O", 0.1086, 0.6108, 0.2931], ["O", 0.2838, 0.5114, 0.9198], ["Ti", 0.2015, 0.8412, 0.0341], ["Ti", 0.8296, 0.3184, 0.2421], ["O", 0.442, 0.7842, 0.8927], ["Ti", 0.1634, 0.0019, 0.251], ["Ti", 0.8349, 0.5045, 0.9688], ["Ti", 0.7848, 0.7649, 0.7493], ["O", 0.5389, 0.0408, 0.2532], ["O", 0.7608, 0.4248, 0.1099], ["O", 0.3172, 0.7086, 0.6973], ["O", 0.2215, 0.3613, 0.3767], ["Ti", 0.6194, 0.848, 0.5027], ["O", 0.0338, 0.259, 0.7191], ["O", 0.6522, 0.3466, 0.33], ["Ti", 0.2962, 0.2939, 0.2135], ["O", 0.9794, 0.8182, 0.4716], ["N", 0.1869, 0.4046, 0.1362], ["O", 0.9457, 0.2616, 0.1384], ["O", 0.9334, 0.4335, 0.2995], ["Ti", 0.2454, 0.7328, 0.3121], ["O", 0.6521, 0.1441, 0.488], ["O", 0.1158, 0.822, 0.2172], ["O", 0.2726, 0.9582, 0.9182], ["O", 0.4663, 0.5477, 0.7311], ["O", 0.5562, 0.1862, 0.7869], ["O", 0.3403, 0.2021, 0.0713], ["O", 0.7223, 0.8703, 0.6315], ["Ti", 0.0432, 0.3543, 0.0441], ["O", 0.6021, 0.0467, 0.0056], ["O", 0.6889, 0.8084, 0.8764], ["O", 0.1108, 0.2325, 0.9603], ["O", 0.8665, 0.2268, 0.3945], ["O", 0.9271, 0.0492, 0.8759], ["N", 0.2711, 0.9122, 0.3665]]}, "structure_after_r2scan": {"lattice_angstrom": [[10.511, 0.036, 0.087], [0.036, 11.169, 0.024], [0.087, 0.024, 11.261]], "sites_fractional": [["O", 0.6234, 0.5843, 0.2987], ["Ti", 0.0414, 0.6952, 0.8398], ["Ti", 0.6402, 0.4971, 0.7327], ["O", 0.2211, 0.6853, 0.1006], ["Ti", 0.3638, 0.6276, 0.8521], ["O", 0.484, 0.9587, 0.472], ["N", 0.4347, 0.4479, 0.1662], ["Ti", 0.8688, 0.0828, 0.4613], ["O", 0.2126, 0.8947, 0.6421], ["O", 0.7933, 0.2273, 0.8646], ["Ti", 0.2362, 0.1304, 0.963], ["O", 0.1965, 0.1544, 0.2678], ["O", 0.5772, 0.846, 0.1196], ["Ti", 0.0914, 0.4473, 0.6533], ["O", 0.9294, 0.4098, 0.9276], ["O", 0.8131, 0.9587, 0.1286], ["O", 0.3679, 0.7341, 0.2994], ["O", 0.5347, 0.3146, 0.9535], ["O", 0.9872, 0.0117, 0.325], ["Ti", 0.9472, 0.9611, 0.0225], ["O", 0.607, 0.8254, 0.3299], ["O", 0.4187, 0.9725, 0.6912], ["Ti", 0.5266, 0.4544, 0.3159], ["O", 0.0009, 0.0148, 0.5516], ["O", 0.2608, 0.6539, 0.5016], ["O", 0.9695, 0.5519, 0.0888], ["O", 0.959, 0.806, 0.7301], ["Ti", 0.6515, 0.2107, 0.6135], ["O", 0.679, 0.4937, 0.8877], ["O", 0.5028, 0.2359, 0.5214], ["O", 0.4806, 0.6013, 0.9816], ["Ti", 0.0186, 0.6891, 0.1594], ["Ti", 0.6302, 0.1919, 0.8931], ["Ti", 0.3489, 0.3209, 0.4888], ["O", 0.2529, 0.3719, 0.625], ["O", 0.2116, 0.748, 0.88], ["O", 0.1058, 0.0113, 0.0802], ["O", 0.7272, 0.6244, 0.6822], ["Ti", 0.6508, 0.0194, 0.1423], ["O", 0.875, 0.6468, 0.8762], ["Ti", 0.2871, 0.5264, 0.0907], ["O", 0.3057, 0.1956, 0.8254], ["O", 0.534, 0.7177, 0.527], ["O", 0.8314, 0.1484, 0.6352], ["N", 0.8649, 0.7313, 0.2494], ["O", 0.4243, 0.273, 0.3259], ["Ti", 0.5829, 0.7544, 0.9863], ["Ti", 0.9256, 0.1608, 0.7735], ["O", 0.4382, 0.4713, 0.4681], ["Ti", 0.4109, 0.6231, 0.5762], ["Ti", 0.0733, 0.4596, 0.3566], ["Ti", 0.3325, 0.8734, 0.7827], ["O", 0.2718, 0.1502, 0.5575], ["O", 0.3054, 0.9236, 0.1652], ["Ti", 0.9345, 0.8512, 0.3478], ["Ti", 0.689, 0.7165, 0.2239], ["O", 0.0275, 0.4832, 0.5092], ["Ti", 0.5707, 0.4474, 0.0352], ["O", 0.0932, 0.0902, 0.749], ["O", 0.6983, 0.6518, 0.0687], ["Ti", 0.5763, 0.1762, 0.349], ["Ti", 0.0481, 0.8755, 0.6026], ["O", 0.7989, 0.9163, 0.4328], ["N", 0.0201, 0.8015, 0.0166], ["O", 0.684, 0.3665, 0.6467], ["Ti", 0.4158, 0.893, 0.2942], ["Ti", 0.3274, 0.9935, 0.5472], ["O", 0.7026, 0.159, 0.2249], ["N", 0.0989, 0.5766, 0.7477], ["Ti", 0.1968, 0.208, 0.7055], ["O", 0.1168, 0.6083, 0.2991], ["O", 0.2721, 0.5096, 0.9306], ["Ti", 0.1999, 0.8441, 0.0341], ["Ti", 0.8222, 0.3058, 0.2574], ["O", 0.4406, 0.7899, 0.8903], ["Ti", 0.1574, 0.0012, 0.2596], ["Ti", 0.831, 0.527, 0.9843], ["Ti", 0.7782, 0.7653, 0.7481], ["O", 0.5128, 0.0443, 0.2594], ["O", 0.7205, 0.4192, 0.1045], ["O", 0.3526, 0.7176, 0.7035], ["O", 0.2157, 0.3578, 0.3807], ["Ti", 0.6231, 0.8604, 0.4923], ["O", 0.0343, 0.3014, 0.7199], ["O", 0.6534, 0.3405, 0.3372], ["Ti", 0.2874, 0.2849, 0.2108], ["O", 0.0349, 0.7829, 0.4696], ["N", 0.1747, 0.4044, 0.1456], ["O", 0.9244, 0.2576, 0.1334], ["O", 0.9189, 0.4337, 0.2941], ["Ti", 0.213, 0.7391, 0.3721], ["O", 0.6851, 0.1134, 0.4681], ["O", 0.0938, 0.8253, 0.2489], ["O", 0.2663, 0.9628, 0.9157], ["O", 0.4672, 0.533, 0.7277], ["O", 0.5798, 0.1515, 0.7451], ["O", 0.3297, 0.1948, 0.0764], ["O", 0.7086, 0.8603, 0.6373], ["Ti", 0.0295, 0.3487, 0.0462], ["O", 0.6103, 0.0687, 0.9987], ["O", 0.6951, 0.8151, 0.8801], ["O", 0.0955, 0.2265, 0.9587], ["O", 0.8908, 0.2215, 0.3852], ["O", 0.9108, 0.0243, 0.8823], ["N", 0.2608, 0.9243, 0.3935]]}, "run_times": ["r²SCAN and HSE06 on the channel's crystal in our DFT code (8 atoms): 8 s on 16 vCPUs (Intel Xeon).", "melt and quench of the insulator on the channel with PET-MAD, 10 runs (278 atoms): 992 to 1,793 s each on 16 vCPUs (AMD EPYC, Intel Xeon).", "r²SCAN relaxation of the stack in our DFT code, 10 runs (374 atoms): 241 to 903 s each on 16 vCPUs (AMD EPYC, Intel Xeon).", "melt, quench and vibrations of the glass with PET-MAD, on its energy's gradient, 6 runs (105 atoms): 2,239 to 2,509 s each on 4 vCPUs (AMD EPYC).", "r²SCAN relaxation of the glass in our DFT code, 6 runs (105 atoms): 143 to 423 s each on 16 vCPUs (AMD EPYC).", "levels of the glass in our DFT code, once with HSE06 and twice with dielectric-dependent PBE0, 6 runs (105 atoms): 266 to 446 s each on 16 vCPUs (AMD EPYC, Intel Xeon)."]}